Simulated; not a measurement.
{"formula": "Li3TlTiS4", "space_group": "P-43m", "property": "point defect", "of": {"defect": "Al on Ti's site"}, "method": {"name": "HSE06 supercell at one k-point, with the atoms held where r²SCAN+rVV10 left them after a search in PBEsol, and corrected for its size", "program": "VASP 6.6.1, with our DFT code for the band gap and the permittivities, and pydefect 0.10.1 for the correction", "known_error": "Only two deep acceptors' levels were checked, which were 0.06 and 0.13 eV deeper than measured; it binds localised holes less deeply than our study in r²SCAN, by up to 2 eV in the widest gaps."}, "notes": ["Charges from +3 to −1 were calculated, in a supercell of 54 atoms whose images lie 10.5 Å apart. There, at one mean-value k-point, away from Γ, VASP relaxed 17 defect structures with PBEsol, and then, with r²SCAN+rVV10, the best at each charge that the defect held. A relaxation stops, often at its first step in the second functional, once it is predicted to gain under 4 meV more in the first or 8 meV in the second, and that gain is counted. One that runs out of steps may have up to 50 meV left. The size correction (after Kumagai and Oba) uses a static permittivity of 7.6.", "This Al has no valence electron left to give once the defect's charge is −1, so at +1 the further holes are on the host's atoms. Only the nearest neighbours are listed, so longer bonds may be left out.", "In such a compound of Tl, HSE06's gap may be too wide as well as too narrow, and the levels' depths err with it.", "The remaining notes are on the crystal's structure and ground state.", "The gap in r²SCAN+rVV10 is typically 20 to 30% too narrow, by our tests."], "values": {"host_band_gap_eV": 3.6, "stable_charges": [1, -1], "transition_levels": [{"charges": "+1/-1", "above_valence_band_eV": 1.09, "below_conduction_band_eV": 2.52}]}, "structure": {"cell": {"a": 6.075}, "sites": [["Li", "3c", 0, 0.5, 0.5], ["Tl", "1a", 0, 0, 0], ["Ti", "1b", 0.5, 0.5, 0.5], ["S", "4e", 0.2869, 0.2869, 0.2869]], "relaxed_in": "r²SCAN+rVV10", "starting_structure": "a calculated one, made by putting other elements into a structure from the Materials Project or the Crystallography Open Database and relaxing it with the learned potential PET-OMat"}, "ground_state": {"method": "r²SCAN+rVV10", "program": "our DFT code", "energy_above_hull_meV_per_atom": 75, "magnetic_order": "none"}, "notes_on_the_results": {"notes": ["VASP then ran HSE06 on four of the defect's structures and on the perfect cell, with the atoms held. Those are the states that were stable in r²SCAN or might become so, and the hybrid hasn't tested any other charge. The valence-band top is the perfect cell's highest level, moved by r²SCAN's step from its k-point to the true top, and the gap of 3.6 eV is HSE06's by our DFT code. These values leave out spin–orbit coupling, which narrows the ground state's gap by 0.07 eV.", "As the Fermi level rises through the gap, the defect's charge goes from +1 to −1. (+1/−1) lies 1.09 eV above the valence-band top and 2.52 eV below the conduction-band bottom. It takes more than one electron at once (negative U), and there the charge 0 lies 0.22 eV higher.", "Counting from the valence-band top, the study from r²SCAN+rVV10's energies, in the same gap, has (+1/0) unsettled at 0.67 eV; (0/−1) at 1.25 eV. That study's energy at a charge of 0 isn't plain r²SCAN's, whose self-interaction tends to spread a carrier. The trapped hole's energy is taken from its orbital, as calculated in the same structure without that carrier.", "At a charge of −1, it has 4 S at 2.23 Å, where Ti had 4 S at 2.24 Å. At a charge of +1, it has 4 S at 2.15 to 2.28 Å, where Ti had 4 S at 2.24 Å, and lies 0.4 Å off the site, and 2 S atoms have moved 1.0 to 1.1 Å off their sites, and two S have formed a bond of 2.18 Å.", "With self-interaction taken out, the study in r²SCAN traps a hole 1.25 eV from the valence-band top, at a charge of 0. Methods can differ by half an eV or more on such a carrier, even on one structure."]}, "run_times": {"this_property": ["Our DFT code, r²SCAN single point, 2 runs (9 atoms): 7 s (256 k-points) and 8 s (54 k-points) on 4 vCPUs (AMD EPYC).", "Our DFT code, r²SCAN single point with band energies, 3 runs (9 atoms): from 8 s (54 k-points, bands at 19 k-points) to 8 s (5×5×5 k-mesh, bands at 4 k-points) on 4 vCPUs, summing to 24 s.", "Our DFT code, HSE06 single point with band energies, 2 runs (9 atoms, 54 k-points): 23 s (bands at 2 k-points) and 30 s (bands at 1 k-point) on 16 vCPUs (Intel Xeon).", "Our DFT code, r²SCAN DFPT Γ-point phonons, permittivity and Born charges with their ground state (9 atoms, 5×5×5 k-mesh, further k-points of its own for the field's response): 20 s on 16 vCPUs (Intel Xeon).", "pydefect, finite-size charge corrections, 26 runs: 1 to 3 s each on 4 vCPUs (AMD EPYC), summing to 58 s.", "Its runs, timed or not, include those on the perfect crystal, and the semilocal search for the defect's structures."]}}